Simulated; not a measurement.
{"formula": "BaPdAu11", "space_group": "C2/m", "property": "orbital make-up of the electronic states", "method": {"name": "r²SCAN, with Löwdin's projections of the states", "program": "our DFT code", "known_error": "In our tests on 61 crystals, our DFT code and VASP agreed within 0.05 eV on a centre and 1 point on a share nine times in ten, but another choice of orbitals often changes a share by 10 to 60% of itself, and typically moves a centre by 0.1 eV, or by 0.3 for an early metal's d and 0.7 for a metal's p."}, "notes": ["Our DFT code projects the states on free atoms' orbitals, made orthogonal by Löwdin's method, and our own script averages over energy, so counts and shares are approximate.", "A shell's centre is the mean energy of the middle 80% of its filled states, over all its element's atoms, and its marks are the means around their 10% and 90% points. Its count includes its share of the bonds, so a formally empty shell has one too.", "Energies are from the Fermi level, and states are counted down to −12 eV, or −17 for Ba 5p. A shell may have gaps between its marks, so its centre is a mean and needn't be a level. Weight in a distant band can pull a mark far out, and the centre too.", "Densities of states are of both spins, and are converged to about 5%, except beside narrow peaks and in dips. Those at the Fermi level are averaged over about 0.1 eV, so beside a steep edge they take in its tail.", "The empty d shell of Ba is projected on for the shares, and not for the counts.", "The d shell of Ba is wide enough to take in part of the neighbours' states, so its weight at the Fermi level can be too high.", "These states are calculated without spin–orbit coupling, which would split Au 5d and Ba 5p."], "caution": "Some of these results are doubtful; see the notes after them.", "values": {"filled_shells": {"Ba 5p": {"electrons_per_atom": 6.0, "centre_eV": -13.35, "lower_mark_eV": -13.4, "upper_mark_eV": -12.5}, "Pd 4d": {"electrons_per_atom": 9.5, "centre_eV": -2.46, "lower_mark_eV": -5.1, "upper_mark_eV": -1.2}, "Au 5d": {"electrons_per_atom": 9.8, "centre_eV": -4.12, "lower_mark_eV": -6.0, "upper_mark_eV": -2.3}}, "states_at_the_fermi_level_per_eV_per_atom": 0.28, "mean_states_per_eV_per_atom_in_ranges_from_the_fermi_level": {"−1.5 to 0 eV": 0.4, "−0.3 to 0 eV": 0.28, "0 to 0.3 eV": 0.25, "0 to 1.5 eV": 0.27}, "shares_at_the_fermi_level_percent": {"Au 5d": 24, "Pd 4d": 9, "Ba 5d": 8, "the rest": 58}, "states_at_the_fermi_level_per_eV_per_atom_of_its_element": {"Ba 5d": 0.3, "Pd 4d": 0.33, "Au 5d": 0.08}}, "structure": {"cell": {"a": 5.706, "b": 13.435, "c": 7.137, "beta": 112}, "sites": [["Ba", "2a", 0, 0, 0], ["Pd", "2c", 0, 0, 0.5], ["Au", "2d", 0, 0.5, 0.5], ["Au", "4e", 0.25, 0.25, 0], ["Au", "8j", 0.1093, 0.3904, 0.2211], ["Au", "8j", 0.1515, 0.174, 0.3557]], "relaxed_in": "r²SCAN", "starting_structure": "a calculated one from the Alexandria database"}, "ground_state": {"method": "r²SCAN", "program": "our DFT code", "energy_above_hull_meV_per_atom": 11, "magnetic_order": "none"}, "notes_on_the_results": {"notes": ["Within 1.5 eV of the Fermi level the density of states, per eV and atom and averaged over about 0.1 eV, is highest (0.86) at the lower end of that range. Within 1.5 eV of the Fermi level it is lowest (0.23) at +0.25 eV.", "The rest of the states lies in shells that aren't named, such as most elements' outer s, or in no orbital, as between the atoms. At the Fermi level it is so large that the named shells are a poor description. Most metals' empty p shells aren't projected on, so their neighbours' counts and shares take in part of that weight."]}, "run_times": {"this_property": ["Our DFT code, r²SCAN single point with density of states, 2 runs (13 atoms, 294 k-points, 1,960-point k-mesh for the density of states): 90 s to 1.9 min each on 16 vCPUs (AMD EPYC).", "Of these, the runs added for the analysis of the shells (methods run: r²SCAN) used 30 vCPU-minutes.", "Of these, the runs added for the analysis of the Fermi level (methods run: r²SCAN) used 24 vCPU-minutes.", "A calculation may also rest on runs that weren't added for it."]}}